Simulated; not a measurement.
{"formula": "KGe3SbO9", "space_group": "P-6c2", "property": "Bader charges", "method": {"name": "r²SCAN, with Bader's analysis of the density", "program": "our DFT code", "known_error": "In our tests on over 100 crystals, our DFT code's and VASP's mean charges of an element differed by 0.01 e in the median, and by about 0.3 e at most, in perchlorates, where our DFT code's match a calculation with all the electrons."}, "notes": ["A Bader charge is not an oxidation state: in a salt it's usually smaller, and in an alloy it also counts how the atoms share the space.", "Our own script averages the atoms' charges, and gives any maximum of the density on a bond between two like atoms of a non-metal or metalloid to those atoms.", "The values leave out spin–orbit coupling.", "The remaining notes are on the crystal's structure and ground state.", "The gap in r²SCAN is typically 20 to 30% too narrow, by our tests."], "structure": {"cell": {"a": 6.965, "c": 10.084}, "sites": [["K", "2a", 0, 0, 0], ["Ge", "6k", 0.4529, 0.0399, 0.25], ["Sb", "2c", "1/3", "2/3", 0], ["O", "6k", 0.3989, 0.2616, 0.25], ["O", "12l", 0.1061, 0.424, 0.108]], "relaxed_in": "r²SCAN", "starting_structure": "a calculated one from the Open Quantum Materials Database"}, "values": {"mean_charges_e": {"K": 0.91, "Ge": 2.52, "Sb": 3.2, "O": -1.3}, "mean_basin_volumes_Å3": {"K": 21.5, "Ge": 7.9, "Sb": 8.6, "O": 16.7}}, "ground_state": {"method": "r²SCAN", "program": "our DFT code", "energy_above_hull_meV_per_atom": 19, "magnetic_order": "none"}, "notes_on_the_results": {"notes": ["The basins leave out 4% of the cell, where the density is under 0.001 electrons per bohr³."]}, "run_times": {"this_property": ["Our DFT code, r²SCAN single point with Bader charges (28 atoms, 108 k-points): 84 s on 4 vCPUs (Intel Xeon)."]}}